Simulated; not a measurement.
{"formula": "ZnPt(NH3)4(C2O4)2·4H2O", "space_group": "Immm", "property": "spin–orbit splittings at the band edges", "method": {"name": "r²SCAN with spin–orbit coupling", "program": "dft", "known_error": "In our tests on 11 semiconductors with no atom heavier than tellurium, r²SCAN's split-off energies were typically 5% under the measured ones (in Carrier and Wei, arXiv:cond-mat/0403409), while its gaps are usually too narrow, and its spin splittings have had only one test against measurement (Sakano et al., arXiv:1205.3005)."}, "notes": ["The bands, and so the gap, were made self-consistent with spin–orbit coupling, with no atom moved.", "The crystal has an inversion, which with time reversal keeps every level twofold, so no band's spins are split.", "Coordinates of k are in the reciprocal axes of the conventional cell.", "The remaining notes are on the crystal's structure and ground state.", "In a crystal of molecules, the gap in r²SCAN+rVV10 was typically 35 to 45% narrower than by G₀W₀ in our tests.", "With spin–orbit coupling a gap in r²SCAN+rVV10 is usually too narrow, so it needn't be nearer the real one than the gap without."], "values": {"r²SCAN_gap_without_the_coupling_eV": 3.5, "r²SCAN_gap_with_the_coupling_eV": 3.18, "valence_top_at": "near k = (0.47, 0.5, 0.47)", "conduction_bottom_at": "near k = (0.5, 0, 0)", "valence_spin_splitting_meV": 0, "valence_spin_splitting_coefficient_α_eV_Å": 0, "conduction_spin_splitting_meV": 0, "conduction_spin_splitting_coefficient_α_eV_Å": 0}, "structure": {"cell": {"a": 7.11, "b": 7.093, "c": 15.03}, "sites": [["N", "8m", 0.2068, 0, 0.4048], ["H", "8l", 0, 0.3895, 0.3129], ["H", "8m", 0.1485, 0, 0.3427], ["H", "8m", 0.3612, 0, 0.0542], ["H", "16o", 0.2074, 0.3843, 0.0917], ["Zn", "2a", 0, 0, 0], ["Pt", "2c", 0.5, 0.5, 0], ["C", "8l", 0, 0.1103, 0.1809], ["O", "4e", 0.2843, 0, 0], ["O", "4j", 0.5, 0, 0.1476], ["O", "8l", 0, 0.1878, 0.2548], ["O", "8l", 0, 0.1913, 0.1057]], "relaxed_in": "r²SCAN+rVV10", "starting_structure": "a calculated one from the Open Quantum Materials Database"}, "ground_state": {"method": "r²SCAN+rVV10", "program": "dft", "energy_above_hull_meV_per_atom": 56, "magnetic_order": "none"}, "notes_on_the_results": {"notes": ["Without the coupling, the valence edge at the zone-boundary point k = (0.5, 0.5, 0.5) has three levels within 381 meV. With it, the second pair of levels there lies 211 meV lower than the first, and the third 786 meV lower. The closest fit to one threefold level has a split-off energy of 624 meV. That doesn't count as a value, since levels so far apart may be unrelated, and fit by chance.", "Without the coupling, the conduction edge isn't a threefold level that lies clear of the other bands, so it gets no split-off energy."]}, "run_times": {"this_property": ["r²SCAN single point (42 atoms, 32 k-points): 13 s on 4 vCPUs (Intel Xeon).", "r²SCAN single point (42 atoms, 120 k-points): 7 s on 16 vCPUs (AMD EPYC).", "r²SCAN single point with band energies, 2 runs (42 atoms, 32 k-points): 6 s (bands at 17 k-points) and 9 s (bands at 32 k-points) on 16 vCPUs (AMD EPYC).", "r²SCAN+SOC single point with band energies (42 atoms, 32 k-points, with a search for the band edges over many further k-points): 21 s on 16 vCPUs (AMD EPYC).", "Together these used 12 vCPU-minutes."]}}